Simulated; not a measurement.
{"formula": "OsICl6", "space_group": "C2/m", "property": "Mössbauer parameters", "of": {"nucleus": "189Os"}, "method": {"name": "r²SCAN+rVV10", "program": "dft", "known_error": "These runs use the DFT code's usual PAW data, as the ground state did."}, "notes": ["The parameters are for atoms at rest. Velocities are for the γ ray of 36.2 keV. The coupling is eQVzz, for the ground level's tabulated quadrupole moment Q of +860 mb (Stone, IAEA, INDC(NDS)-0833, 2021).", "The hyperfine field rests on the calculated magnetic order, leaves out its orbital and dipolar parts, which can be as large, and isn't given as a value. It has hardly been tested at this nucleus, and may be several times off.", "The isomer shift is against a source of ¹⁸⁹Ir, from the density at the nucleus by a straight line that is fitted to the measured shifts of 5 sites. So few sites, none of them in an alloy, make the known error itself unsure, and three of them are complex ions, which we calculated in salts of our own choice. We haven't compared this nucleus's calculated couplings with measured ones.", "Spin–orbit coupling is left out, which can move the gradients at and beside Os and I. In our tests it moved some heavy elements' by next to nothing, and Bi's in Bi₂Se₃ by over half.", "The gradients are those of the magnetic state, whose order, uneven filling of the orbitals or slight distortion can give a site a gradient or an asymmetry that the structure's symmetry forbids.", "The gradient at Os depends on how its open d shell is filled, which spin–orbit coupling, left out here, can change. In our tests on four salts of Fe with nearly degenerate d orbitals, the splittings were mostly 1.6 to 3 times too large.", "The remaining notes are on the crystal's structure and ground state.", "Without a U, the gap in r²SCAN+rVV10 of a compound with moments on an open d shell can be several times too narrow.", "The magnetic orders were compared without spin–orbit coupling, which is strong on Os, and can change which is lowest.", "r²SCAN+rVV10 can choose the wrong magnetic order, or give one to a crystal that really has none."], "structure": {"cell": {"a": 10.648, "b": 7.783, "c": 6.852, "beta": 128.43}, "sites": [["Os", "2a", 0, 0, 0], ["I", "2d", 0, 0.5, 0.5], ["Cl", "4g", 0, 0.2923, 0], ["Cl", "4i", 0.1496, 0, 0.8666], ["Cl", "4i", 0.2304, 0, 0.424]], "relaxed_in": "r²SCAN+rVV10", "starting_structure": "a calculated one from the Alexandria database"}, "values": {"sites": {"Os": {"isomer_shift_mm_per_s": 0.3, "quadrupole_coupling_mm_per_s": 19.33, "Vzz_1e21_V_per_m2": 27.1, "asymmetry": 0.02, "Vzz_axis": "towards a neighbouring Cl", "contact_hyperfine_field_T": null}}}, "ground_state": {"method": "r²SCAN+rVV10", "program": "dft", "energy_above_hull_meV_per_atom": 28, "magnetic_order": "antiferromagnetic"}, "notes_on_the_results": {"notes": ["At Os the calculation gives a contact hyperfine field of size 65.9 T.", "By Löwdin's projections in the DFT code, Os's d orbitals hold 6.23 electrons, and dxy + dx²−y² − (dxz + dyz)/2 − dz² is +0.03, with z along the axis of Vzz. These counts move charge from anions to cations, so they compare only between sites with like neighbours, and to about 0.03 electron. A positive imbalance makes Vzz more positive, but uneven p orbitals, which aren't counted, often outweigh it.", "The remaining notes are on the crystal's structure and ground state.", "The crystal's relaxation began in space group C2/c with 16 atoms in the primitive cell, and ended within 0.03 Å of the higher symmetry of space group C2/m."]}, "run_times": {"this_property": ["r²SCAN+rVV10 single point with electric field gradients (32 atoms, 48 k-points, spin-polarised): 89 s on 16 vCPUs (Intel Xeon).", "r²SCAN+rVV10 single point (32 atoms, 48 k-points, spin-polarised): 84 s on 16 vCPUs (Intel Xeon).", "Together these used 46 vCPU-minutes."]}}